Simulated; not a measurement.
{"formula": "BaGe2P2", "space_group": "P4_2mc", "property": "Bader charges", "method": {"name": "r²SCAN, with Bader's analysis of the density", "program": "our DFT code", "known_error": "In our tests on over 100 crystals, our DFT code's and VASP's mean charges of an element differed by 0.01 e in the median, and by about 0.3 e at most, in perchlorates, where our DFT code's match a calculation with all the electrons."}, "notes": ["A Bader charge is not an oxidation state: in a salt it's usually smaller, and in an alloy it also counts how the atoms share the space.", "Our own script averages the atoms' charges, and gives any maximum of the density on a bond between two like atoms of a non-metal or metalloid to those atoms."], "structure": {"cell": {"a": 7.66, "c": 8.54}, "sites": [["Ba", "2a", 0, 0, 0], ["Ba", "2c", 0, 0.5, 0.0287], ["Ge", "4e", 0.1666, 0.5, 0.6174], ["Ge", "4e", 0.3321, 0.5, 0.369], ["P", "8f", 0.2349, 0.2503, 0.7588]], "relaxed_in": "r²SCAN", "starting_structure": "a measured one from the Crystallography Open Database"}, "values": {"mean_charges_e": {"Ba": 1.41, "Ge": 0.33, "P": -1.03}, "mean_basin_volumes_Å3": {"Ba": 27.2, "Ge": 20.1, "P": 28.9}}, "ground_state": {"method": "r²SCAN", "program": "our DFT code", "energy_above_hull_meV_per_atom": 0, "magnetic_order": "none"}, "notes_on_the_results": {"notes": ["The remaining notes are on the crystal's structure and ground state.", "At its size, the gap in r²SCAN is typically 20 to 40% too narrow, by our tests, and can be under half the real one."]}, "run_times": {"this_property": ["Our DFT code, r²SCAN single point with Bader charges (20 atoms, 5×5×5 k-mesh): 42 s on 4 vCPUs (AMD EPYC)."]}}